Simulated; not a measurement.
{"what": "The passage of one Mo atom through monolayer 1H-WS₂ with two neighbouring empty S columns.", "series": ["Metals through monolayer 1H-WS₂ with two neighbouring empty S columns (the metal changes)", "Mo through openings in monolayer 1H-WS₂ (the opening changes)"], "method": "Plane-wave PAW DFT in our DFT code, with a smooth cutoff about 450 eV, Gaussian smearing of 0.01 eV, a dipole correction and a search for lower electronic states at each minimum and top. Structures, and every value that names no other method, are from r²SCAN+rVV10 on Γ alone, at its own lattice constant. The values of HSE06+rVV10, rev-vdW-DF2, RPBE are single points at those structures, and not their own minima or saddles. HSE06's rVV10 has our DFT code's own fitted damping. RPBE has no dispersion. Each value under energies includes the change that r²SCAN+rVV10 gave on a Γ-centred 3×3 k-mesh. The periodic cell is neutral, with one guest, and the sheet free-standing, with no substrate, metal film or field. Energies are static, with no zero-point or thermal terms, and with collinear spin and no spin–orbit coupling.", "search": "The learned potential PET-MAD-S 1.6 proposed the structures: it dropped the atom on up to ten spots of each face (or of one, where they're alike) and put it at 16 random places in the sheet, all within 3.0 Å of the defect's middle, and relaxed 14 ways through, of which 3 had their minima relaxed in DFT. The minima and tops given here were then relaxed in r²SCAN+rVV10, with every atom free and the cell fixed, the tops by a climbing elastic band. The atom was also dropped into the widest channel in r²SCAN+rVV10 itself. The path is the lowest over all those hops, which may be joined through copies by symmetry. Hops that looked far lower than the highest weren't climbed. No path was tried on which the atom stays behind in place of one of the sheet's, so a lower route may exist. The landings and the path were chosen on the coarser k-mesh. In choosing the deepest minimum, one more within 0.15 eV of the lowest was also compared on the finer one.", "lab_check": "The barriers are unchecked, as we found no measured one for a metal's passage through a known opening. Against related measurements, mostly on supported sheets or bulk crystals, r²SCAN+rVV10 missed two of our marks. Taking a top under the free atom's energy plus 0.3 eV as passable, it gave 4 of 5 reported outcomes (3 of them inferred with DFT's help), but not the only one that was blocked, Au at bilayer silica. For K on graphene it gave a binding 46% (0.46 eV) stronger, and a height just over 7% lower, than those on graphite, against marks of 25% and 7%. It met our marks on 6 bond lengths in graphene's holes (1.2% off on average; 4 are EXAFS fits of N-doped carbon powders) and on adatoms' sites and magnetism (5 of 6 right, but not Co's site).", "known_errors": "The search can miss a lower path or minimum. A second one, with other random starts and twice the effort, moved 5 of 58 random cases' barriers by over 0.1 eV: one down by 0.4 eV (53%), and four up by 8 to 14%. Another learned potential led DFT to a barrier over 0.1 eV lower in 2 of 27 (by 4 to 5%), and to such a deeper minimum in 1 of 28 (by 7% of its binding). Cells about twice as large moved 10 barriers by 0.05 eV on average (1.5% of their mean, but 45% of the smallest), and their binding energies by up to 7%, though the cases that depend most on the k-mesh weren't among them. In 4 cases VASP, on the same structures, differed by up to 0.02 eV in the barrier (at most 8%) and up to 0.13 eV in the binding energy (29% of that one).", "definitions": "A minimum counts if the guest has pulled none of the sheet's atoms from its place and lies within 3.8 Å of the defect's axis, or else only where no other was found. A landing is the lowest such one that an atom dropped from that side relaxed into, which can lie within the sheet, or at which the proposed paths stopped at over 2.1 Å from the middle on that side, if the way from there has the same top. A barrier is the path's top over that landing, so it leaves out the energy to get away again afterwards. The binding energy is the free atom's and the empty sheet's, less that of the deepest minimum that counts, which needn't lie on the path. A height is over the sheet's middle plane, as that lies about the atom. The solid metal is bcc Mo.", "empty_sheet": {"cell": "W27S50", "unstrained_lattice_constant_A": 3.17, "faces_are_alike": true, "widest_straight_channel_radius_to_the_nuclei_A": 1.65, "cell_moment_muB": {"r²SCAN+rVV10": 0.0, "HSE06+rVV10": 0.0, "rev-vdW-DF2": 0.0, "RPBE": 0.0}, "highest_filled_and_lowest_empty_level_from_the_upper_vacuum_eV": {"r²SCAN+rVV10": [-5.85, -5.03], "HSE06+rVV10": [-6.12, -4.89]}, "about": "This is the lowest form that was found from starts near the plain cut. One whose atoms have hopped to other sites could be lower.", "largest_move_as_the_opening_relaxed_A": 0.28}, "free_atom_moment_muB": {"r²SCAN+rVV10": 6.0, "HSE06+rVV10": 6.0, "rev-vdW-DF2": 6.0, "RPBE": 6.0}, "outcome": "In r²SCAN+rVV10 the opening holds the atom 3.3 eV more tightly than the perfect sheet does, so getting away costs more than passing.", "energies": {"barrier_from_above_eV": {"r²SCAN+rVV10": 2.12, "HSE06+rVV10": 2.09, "rev-vdW-DF2": 2.1, "RPBE": 2.3}, "binding_energy_eV": {"r²SCAN+rVV10": 4.1, "HSE06+rVV10": 4.12, "rev-vdW-DF2": 4.87, "RPBE": 3.66}, "top_over_the_free_atom_eV": {"r²SCAN+rVV10": -1.9, "HSE06+rVV10": -2.02, "rev-vdW-DF2": -2.67, "RPBE": -1.22}, "top_over_the_deepest_minimum_eV": {"r²SCAN+rVV10": 2.2, "HSE06+rVV10": 2.1, "rev-vdW-DF2": 2.2, "RPBE": 2.44}, "deepest_minimum_over_the_solid_metal_eV": {"r²SCAN+rVV10": 1.89}, "top_over_the_solid_metal_eV": {"r²SCAN+rVV10": 4.09}, "deepest_minimum_over_an_adatom_on_the_perfect_sheet_eV": {"r²SCAN+rVV10": -3.29, "HSE06+rVV10": -3.33, "rev-vdW-DF2": -3.89, "RPBE": -3.35}, "top_over_an_adatom_on_the_perfect_sheet_eV": {"r²SCAN+rVV10": -1.09, "HSE06+rVV10": -1.23, "rev-vdW-DF2": -1.69, "RPBE": -0.91}}, "rates": {"about": "log₁₀ of the passages a second of an atom at the upper landing, by Arrhenius's law with an assumed, and not calculated, attempt frequency of 10¹³ per second. It leaves out getting away on the far side, and the atom's leaving by easier ways.", "at_100_C": {"r²SCAN+rVV10": -15.6, "HSE06+rVV10": -15.2, "rev-vdW-DF2": -15.4, "RPBE": -18.1, "spread_in_decades": 2.8}, "at_400_C": {"r²SCAN+rVV10": -2.9, "HSE06+rVV10": -2.6, "rev-vdW-DF2": -2.7, "RPBE": -4.2, "spread_in_decades": 1.6}}, "landing_from_above": {"nearest_neighbours_A": {"W": [2.44, 2.45, 2.65, 3.19], "S": [2.54, 2.75]}, "guest_hirshfeld_moment_muB": 0.0, "guest_bader_charge_e": 0.38, "sheet_bonds_opened": ["W–W from 2.84 to 3.54 Å"], "largest_move_of_a_sheet_atom_A": 0.58, "cell_moment_muB": {"r²SCAN+rVV10": 0.0, "HSE06+rVV10": 0.0, "rev-vdW-DF2": 0.0, "RPBE": 0.0}, "highest_filled_and_lowest_empty_level_from_the_upper_vacuum_eV": {"r²SCAN+rVV10": [-5.24, -4.52], "HSE06+rVV10": [-5.48, -4.4]}}, "top_of_the_path": {"nearest_neighbours_A": {"W": [2.32, 2.44, 2.53, 3.07], "S": [2.6]}, "guest_hirshfeld_moment_muB": 0.0, "guest_bader_charge_e": 0.32, "sheet_bonds_opened": ["W–W from 2.84 to 4.05 Å"], "sheet_bonds_made": ["S–W from 3.93 to 2.57 Å"], "largest_move_of_a_sheet_atom_A": 1.33, "cell_moment_muB": {"r²SCAN+rVV10": 0.0, "HSE06+rVV10": 0.0, "rev-vdW-DF2": 0.0, "RPBE": 0.0}, "highest_filled_and_lowest_empty_level_from_the_upper_vacuum_eV": {"r²SCAN+rVV10": [-5.42, -4.91], "HSE06+rVV10": [-5.68, -4.72]}, "energy_of_bending_the_sheet_alone_eV": 3.83}, "structures": {"about": "Cartesian positions in Å, from r²SCAN+rVV10, of the guest and of 24 of the sheet's atoms about its way.", "cell": [[14.265, 8.236, 0.0], [-14.265, 8.236, 0.0], [0.0, 0.0, 17.0]], "empty": ["W 3.91 -3.17 0.00", "W 2.15 -0.56 0.00", "S 3.81 -1.35 1.55", "S 3.81 -1.35 -1.55", "S -3.83 1.38 1.56", "S -3.83 1.38 -1.56", "W -0.69 -0.40 0.00", "W -2.21 2.18 0.00", "S -2.34 4.01 -1.55", "W 0.59 2.14 0.00", "S 2.17 1.25 1.56", "S 2.17 1.25 -1.56", "S 0.74 3.97 1.55", "S 0.74 3.97 -1.55", "W 3.87 2.24 0.00", "W -2.27 -3.11 0.00", "S -0.72 -4.00 1.56", "S -0.72 -4.00 -1.56", "W 0.79 -3.00 0.00", "S 2.30 -4.03 1.55", "S 2.30 -4.03 -1.55", "W -3.83 -0.41 0.00", "S -2.14 -1.23 1.59", "S -2.14 -1.23 -1.59"], "landing_from_above": ["Mo 0.52 -0.80 1.46", "W 4.00 -3.20 -0.01", "W 2.44 -0.58 -0.04", "S 4.00 -1.38 1.55", "S 4.00 -1.44 -1.65", "S -3.95 1.38 1.54", "S -3.95 1.41 -1.62", "W -1.05 -0.01 -0.24", "W -2.39 2.20 -0.02", "S -2.36 4.05 -1.56", "W 0.68 2.06 0.04", "S 2.14 1.15 1.69", "S 2.23 1.26 -1.56", "S 0.72 3.95 1.57", "S 0.73 3.94 -1.51", "W 3.90 2.19 0.03", "W -2.30 -3.07 0.00", "S -0.73 -3.95 1.59", "S -0.69 -3.96 -1.51", "W 0.87 -3.03 0.07", "S 2.38 -4.06 1.58", "S 2.37 -4.05 -1.54", "W -3.96 -0.42 -0.07", "S -2.21 -1.12 1.51", "S -2.34 -1.30 -1.74"], "top_of_the_path": ["Mo -0.02 -1.20 0.76", "W 3.97 -3.24 0.01", "W 2.32 -0.61 0.04", "S 3.92 -1.41 1.59", "S 3.88 -1.42 -1.58", "S -3.68 1.39 1.57", "S -3.89 1.34 -1.55", "W -1.55 0.52 0.44", "W -2.41 2.66 -0.14", "S -2.37 4.31 -1.79", "W 0.57 2.22 0.04", "S 2.20 1.28 1.55", "S 2.16 1.24 -1.51", "S 0.69 4.03 1.54", "S 0.73 3.97 -1.58", "W 3.89 2.22 0.00", "W -2.27 -3.20 0.11", "S -0.68 -4.18 1.63", "S -0.71 -4.07 -1.51", "W 0.93 -3.34 0.05", "S 2.46 -4.19 1.62", "S 2.43 -4.15 -1.59", "W -3.99 -0.55 0.08", "S -2.37 -1.45 1.84", "S -2.01 -1.13 -1.26"]}, "run_times": ["relaxation with r²SCAN+rVV10 in our DFT code (3 atoms): 5 s on 8 vCPUs (AMD EPYC).", "starting structures, relaxed by the learned potential PET-MAD-S 1.6 (77 atoms): 58 s on 4 vCPUs (AMD EPYC).", "r²SCAN+rVV10 relaxations in our DFT code, with searches for lower electronic states, 32 runs (77 to 78 atoms): 67 to 1,147 s each on 16 vCPUs (AMD EPYC).", "a search for resting places and paths, by the learned potential PET-MAD-S 1.6 (78 atoms): 1,344 s on 8 vCPUs (AMD EPYC).", "r²SCAN+rVV10 climbing elastic band in our DFT code, with a search for lower electronic states at its top, 8 runs (78 atoms): 447 to 990 s each on 16 vCPUs (AMD EPYC).", "single points in our DFT code, with searches for lower electronic states, by r²SCAN+rVV10, rev-vdW-DF2, RPBE, 6 runs (1 to 78 atoms): 29 to 889 s each on 16 vCPUs (AMD EPYC, Intel Xeon 6975P-C).", "HSE06+rVV10 single point in our DFT code, started from r²SCAN+rVV10's, with searches for lower electronic states, 5 runs (1 to 78 atoms): 16 to 50 s each on one H200.", "single points in our DFT code, with searches for lower electronic states, by r²SCAN+rVV10 (77 atoms): 331 s on 16 vCPUs (AMD EPYC).", "r²SCAN+rVV10 relaxation of the solid metal in our DFT code (1 atoms): 9 s on 8 vCPUs (AMD EPYC)."]}